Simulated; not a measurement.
{"formula": "MgHfZr2C", "space_group": "P4/mmm", "property": "relaxed structure and formation energy", "method": {"name": "r²SCAN", "program": "dft", "known_error": "On alloys and other crystals with few anions or none in our tests, it missed measured formation enthalpies by 0.05 eV per atom and volumes by 1.5% on average. Its competing phases and elements may have used any of our builds. Put on one zero, their energies agreed within 0.13 meV per atom in nine of ten, but about one magnetic run in fifty ended in another state."}, "notes": ["A learned potential took the relaxation's first steps, and DFT finished it. No distortion of lower symmetry was looked for, except any that an order of spins or orbitals brings, so the crystal may be unstable against one.", "The values with spin–orbit coupling rest on a further run, with no atom moved. All the others leave it out.", "The hull is built from a list of measured and predicted phases of these elements, in the same method. Most of those were relaxed by a learned potential and then loosely by DFT, which in a few left the potential's cell as it was.", "In our tests the cohesive energies of 22 transition metals missed by 0.4 eV per atom on average, and a compound carries its elements' errors in proportion.", "The states at the Fermi level are averaged over about 0.1 eV.", "Our list of phases has no other structure of this formula, so none was compared."], "values": {"formation_energy_eV_per_atom": -0.393, "energy_above_hull_meV_per_atom": 74, "cohesive_energy_eV_per_atom": 5.81, "band_gap_eV": 0.0, "states_at_fermi_level_per_eV_per_atom": 0.45, "unenhanced_sommerfeld_coefficient_mJ_per_K2_per_mol_of_atoms": 1.06, "density_g_per_cm3": 6.9, "volume_Å3_per_atom": 19.11, "magnetic_order": "none", "formation_energy_with_spin_orbit_eV_per_atom": -0.394, "band_gap_with_spin_orbit_eV": 0.0, "states_at_fermi_level_with_spin_orbit_per_eV_per_atom": 0.45, "dimensions_of_bonding": 3, "is_polar": false, "nearest_neighbours_Å": {"Hf–C": 2.26, "Zr–C": 2.3, "Mg–Zr": 3.22}, "neighbours": {"Mg": "8 Zr at 3.22 Å and 4 Hf at 3.25 Å [cuboctahedron]", "Hf": "2 C at 2.26 Å (180° apart), 8 Zr at 3.22 Å and 4 Mg at 3.25 Å", "Zr": "2 C at 2.30 Å (180° apart), 4 Mg at 3.22 Å, 4 Hf at 3.22 Å and 4 Zr at 3.25 Å", "C": "2 Hf at 2.26 Å and 4 Zr at 2.30 Å [CHf₂Zr₄ octahedron]"}, "lowest_mixture_of_other_formulas": [{"formula": "MgZr", "space_group": "P4/nmm", "share_of_atoms": 0.4, "formation_energy_eV_per_atom": -0.023, "structure_is_from": "OQMD"}, {"formula": "Hf3C2", "space_group": "Fddd", "share_of_atoms": 0.3, "formation_energy_eV_per_atom": -0.929, "structure_is_from": "Alexandria"}, {"formula": "Zr2C", "space_group": "Fd-3m", "share_of_atoms": 0.24, "formation_energy_eV_per_atom": -0.741, "structure_is_by_analogy": true}, {"formula": "HfZr2", "space_group": "P6/mmm", "share_of_atoms": 0.06, "formation_energy_eV_per_atom": -0.03, "structure_is_from": "OQMD"}], "energy_above_that_mixture_meV_per_atom": 74}, "structure": {"cell": {"a": 4.599, "c": 4.518}, "sites": [["Mg", "1a", 0, 0, 0], ["Hf", "1c", 0.5, 0.5, 0], ["Zr", "2e", 0, 0.5, 0.5], ["C", "1d", 0.5, 0.5, 0.5]], "relaxed_in": "r²SCAN", "before_relaxation": {"source": "a calculated one from the Alexandria database", "space_group": "P4/mmm", "cell": {"a": 4.614, "c": 4.526}, "sites": [["Mg", "1a", 0, 0, 0], ["Hf", "1c", 0.5, 0.5, 0], ["Zr", "2e", 0, 0.5, 0.5], ["C", "1d", 0.5, 0.5, 0.5]]}}, "notes_on_the_results": {"notes": ["The formation energy is relative to hcp Mg, hcp Hf, ω-Zr (lower in r²SCAN than its usual form) and graphite.", "No lower state came from starting with parallel or opposed spins."]}, "run_times": {"relaxation_and_ground_state": ["The learned potential PET-MAD, first guess at the structure, which DFT may not use (5 atoms): 10 s on 4 vCPUs (Intel Xeon).", "r²SCAN single point, 13 runs: from 6 s (5 atoms, 384 k-points, light settings) to 20 s (10 atoms, 192 k-points, spin-polarised, light settings) on 4 vCPUs, summing to 2.7 min.", "r²SCAN relaxation (5 atoms, 392 k-points, 4 steps): 16 s on 4 vCPUs (Intel Xeon).", "r²SCAN single point with band energies (5 atoms, 432 k-points, bands at 210 k-points): 21 s on 4 vCPUs (Intel Xeon).", "r²SCAN single point with density of states (5 atoms, 250 k-points, 2,000-point k-mesh for the density of states): 19 s on 4 vCPUs (Intel Xeon).", "r²SCAN+SOC single point with density of states (5 atoms, 250 k-points, 2,000-point k-mesh for the density of states): 13 s on 16 vCPUs (AMD EPYC).", "Together these used 19 vCPU-minutes."]}}